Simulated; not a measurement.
{"formula": "Mg2(SeO3)F2", "space_group": "Pnma", "property": "point defect", "of": {"defect": "Cr on Mg's site"}, "method": {"name": "r²SCAN supercell at one k-point, searched from several starting structures in PBEsol, corrected for its size, and set against HSE06's band edges", "program": "VASP 6.6.1, with our DFT code for the band edges and the permittivity, and pydefect 0.10.1 for the correction", "known_error": "Twenty-nine levels of Ti to Cu, nearly all in tetrahedral semiconductors, were 0.2 eV from measured ones on average, but both in gaps of over 3.5 eV were 0.8 too high; formation energies were 0.5 eV off for Schottky and Frenkel pairs, nearly all in halides, and a like calculation of neutral oxygen vacancies was 0.8 eV off."}, "notes": ["Charges from +4 to −4 were calculated, in a supercell of 128 atoms whose images lie 12.4 Å apart. There, at one mean-value k-point, away from Γ, VASP relaxed 56 defect structures with PBEsol, and then, with r²SCAN, the best at each charge that the defect held. A relaxation stops, often at its first step in the second functional, once it is predicted to gain under 4 meV more in the first or 8 meV in the second, and that gain is counted. One that runs out of steps may have up to 50 meV left. The size correction (after Kumagai and Oba) uses a static permittivity of 5.6 to 7.3 by axis.", "Only the nearest neighbours are listed, so longer bonds may be left out.", "The remaining notes are on the crystal's structure and ground state.", "The gap in r²SCAN is typically 20 to 30% too narrow, by our tests."], "caution": "Some of these results are doubtful; see the notes after them.", "values": {"stable_charges": null, "transition_levels": null, "formation_energy_with_fermi_level_at_valence_band_top_eV": null, "formation_energy_with_fermi_level_in_mid_gap_eV": null}, "structure": {"cell": {"a": 7.156, "b": 10.107, "c": 5.193}, "sites": [["Mg", "8d", 0.0938, 0.0629, 0.2469], ["Se", "4c", 0.3193, 0.25, 0.8477], ["O", "4c", 0.163, 0.25, 0.1027], ["O", "8d", 0.0407, 0.621, 0.4273], ["F", "8d", 0.159, 0.5417, 0.9251]], "relaxed_in": "r²SCAN", "starting_structure": "a guess, made by putting other elements into another crystal's structure, and relaxing or resizing it with learned potentials"}, "ground_state": {"method": "r²SCAN", "program": "our DFT code", "energy_above_hull_meV_per_atom": 0, "magnetic_order": "none"}, "notes_on_the_results": {"notes": ["The band edges are HSE06's, by our DFT code, 6.8 eV apart. Aligned by the mean electrostatic potential, HSE06's valence-band top lies 0.65 eV below r²SCAN's, and its conduction-band bottom 0.42 eV above r²SCAN's, whose gap is 5.74 eV with the supercell's settings. Unless it is said below, a deep level stays put while those edges move, so its depth changes by that edge's shift.", "The defect's levels aren't settled, since at a charge of +4, +3, +2, 0, −2, −3 and −4 a run didn't finish or didn't settle.", "The study goes on without counting those runs of the defect, so none of the numbers below is settled. That leaves no calculated state at a charge of +4 and +3, though one there may be stable. It may lie far lower, so any formation energy below may be far too high, and any charge beyond those that were calculated is a guess. As the Fermi level rises through the gap, the defect's charge goes from +2 to +1, then 0, then −2, then −3. (+2/+1) lies 0.11 eV above the valence-band top and 6.70 eV below the conduction-band bottom. (+1/0) lies 3.87 eV above the valence-band top and 2.94 eV below the conduction-band bottom. (0/−2) lies 5.46 eV above the valence-band top and 1.35 eV below the conduction-band bottom. It takes more than one electron at once (negative U), and there the charge −1 lies 0.45 eV higher. (−2/−3) lies 5.65 eV above the valence-band top and 1.16 eV below the conduction-band bottom.", "At a charge of +2, with two unpaired electrons and 86% of the atoms' spin on one Cr, it has 3 O at 1.84 to 1.91 Å and 3 F at 1.89 to 1.96 Å, where Mg had 3 F at 2.02 Å and 3 O at 2.03 to 2.12 Å. At a charge of +1, with three unpaired electrons and 97% of the atoms' spin on one Cr, it has 3 O at 1.92 to 2.01 Å and 3 F at 1.94 to 1.98 Å, where Mg had 3 F at 2.02 Å and 3 O at 2.03 to 2.12 Å. At a charge of 0, with four unpaired electrons and 96% of the atoms' spin on one Cr, it has 3 F at 2.02 to 2.29 Å and 3 O at 2.07 to 2.15 Å, where Mg had 3 F at 2.02 Å and 3 O at 2.03 to 2.12 Å. At a charge of −2, with four unpaired electrons and 95% of the atoms' spin on one Cr, it has 3 O at 1.91 to 2.17 Å and 2 F at 2.12 to 2.22 Å, where Mg had 3 F at 2.02 Å and 3 O at 2.03 to 2.12 Å (of which 1 F is now 2.34 Å away), and one O atom has moved 1.0 Å off its site. At a charge of −3, with three unpaired electrons and 93% of the atoms' spin on one Cr, it has 2 O at 1.86 to 2.05 Å and 2 F at 2.08 to 2.14 Å, where Mg had 3 F at 2.02 Å and 3 O at 2.03 to 2.12 Å (of which 1 O is now 2.49 Å away and 1 F is now 2.35 Å away), and lies 0.4 Å off the site, and 2 O atoms have moved 1.1 to 1.2 Å off their sites.", "Formation energy, not settled: 1.57 eV with the Fermi level in mid-gap (−1.94 eV at the valence-band top and −1.81 eV at the conduction-band bottom), under the conditions of growth that favour the defect most, with chemical potentials, counted from the elements at 0 K, of −4.32 eV for Cr and −5.63 eV for Mg, in equilibrium with elemental Se, solid MgF₂ from the Materials Project, solid Cr₂O₃ from the Materials Project and solid Cr₂(SeO₃)₃ (structure by analogy). Where the energy is below zero, the defect would form until it had moved the Fermi level.", "At a charge of 0 the defect can capture a hole from the valence-band top, which frees 3.87 eV. Its luminescence isn't settled, since its levels aren't, so these numbers are only for information. The atoms then move, by 2.8 amu^½ Å in mass-weighted distance, and give 1.47 eV to phonons, so the emission peaks at 2.40 eV. Of that relaxation, 0.37 eV is the correction for the cell's size, mostly for the ions' polarisation beyond it. The motion and its forces are only those within the cell. By the forces that set off that motion, the phonons' mean energy is 57 meV, and so the Huang–Rhys factor is 26. That makes the band 0.68 eV wide at half its height in the cold, and 0.76 eV at 300 K. The two states' parabolas cross 0.98 eV up, which is the classical barrier to capture without light. Any error in HSE06's gap passes into these energies.", "At a charge of +4, +3, +2, +1, 0, −1, −2, −3 and −4 at least one starting structure didn't settle, or rearranged the whole cell, and is left out. Where Cr has a partly filled d or f shell, its levels are less sure, since r²SCAN misplaces such a shell. That near the valence-band top, and at so high a charge, (+2/+1) may not lie in the gap at all, given the error of the correction for the cell's size."]}, "run_times": {"this_property": ["Our DFT code, r²SCAN single point (32 atoms, 36 k-points): 8 s on 4 vCPUs (AMD EPYC).", "Our DFT code, HSE06 single point with band energies (32 atoms, 18 k-points, bands at 4 k-points): 2.4 min on 16 vCPUs (Intel Xeon).", "Our DFT code, r²SCAN single point with band energies (32 atoms, 64 k-points, bands at 4 k-points): 14 s on 16 vCPUs (Intel Xeon).", "Our DFT code, r²SCAN DFPT Γ-point phonons, permittivity and Born charges with their ground state (32 atoms, 36 k-points, further k-points of its own for the field's response): 78 s on 16 vCPUs (AMD EPYC).", "pydefect, finite-size charge corrections, 37 runs: 2 to 4 s each on 4 vCPUs, summing to 92 s.", "Its runs, timed or not, include those on the perfect crystal, and any on an element, but not those behind its hull of competing phases."]}}